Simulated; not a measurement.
{"formula": "C11H11BrS3Si", "space_group": "P-1", "property": "band gap", "method": {"name": "HSE06, without phonons or spin–orbit coupling, but for the values that name the coupling", "program": "dft", "known_error": ""}, "notes": ["HSE06's band edges were sought on its k-mesh, at points where the ground state's bands lie at or near their edges, and where its own levels pointed to a narrower gap. So a place that symmetry doesn't fix is usually taken from those bands, and is only rough.", "Coordinates of k are in the reciprocal axes of the conventional cell."], "values": {"band_gap_eV": 3.91, "gap_type": "indirect", "valence_top_at": "near k = (0.29, 0.22, 0.45)", "conduction_bottom_at": "zone-boundary point k = (0.5, 0.5, 0)", "least_direct_gap_eV": 3.97, "least_direct_gap_at": "near k = (0.5, 0.44, 0.14)", "band_gap_with_spin_orbit_eV": 3.91}, "structure": {"cell": {"a": 7.893, "b": 9.31, "c": 9.748, "alpha": 87.07, "beta": 80, "gamma": 68.42}, "sites": [["Si", "2i", 0.1378, 0.1928, 0.4281], ["C", "2i", 0.1123, 0.7257, 0.5864], ["C", "2i", 0.1646, 0.4558, 0.2653], ["C", "2i", 0.1729, 0.7486, 0.0224], ["C", "2i", 0.1756, 0.1461, 0.6117], ["C", "2i", 0.2344, 0.3428, 0.3588], ["C", "2i", 0.2469, 0.8433, 0.944], ["C", "2i", 0.2564, 0.015, 0.3161], ["C", "2i", 0.2826, 0.5376, 0.215], ["C", "2i", 0.2862, 0.6552, 0.1157], ["C", "2i", 0.4434, 0.4847, 0.274], ["C", "2i", 0.4487, 0.6846, 0.1036], ["H", "2i", 0.034, 0.4771, 0.2314], ["H", "2i", 0.1281, 0.7044, 0.6958], ["H", "2i", 0.1214, 0.2495, 0.6778], ["H", "2i", 0.1066, 0.0675, 0.656], ["H", "2i", 0.1797, 0.8066, 0.5476], ["H", "2i", 0.185, 0.6173, 0.5276], ["H", "2i", 0.1903, 0.924, 0.8654], ["H", "2i", 0.207, 0.9221, 0.3523], ["H", "2i", 0.2324, 0.04, 0.209], ["H", "2i", 0.3227, 0.0892, 0.617], ["H", "2i", 0.4059, 0.9699, 0.3137], ["S", "2i", 0.4028, 0.4237, 0.7862], ["S", "2i", 0.4473, 0.3378, 0.3881], ["S", "2i", 0.4612, 0.8208, 0.9814], ["Br", "2i", 0.054, 0.2654, 0.998]], "relaxed_in": "r²SCAN+rVV10", "starting_structure": "a measured one from the Crystallography Open Database"}, "ground_state": {"method": "r²SCAN+rVV10", "program": "dft", "energy_above_hull_meV_per_atom": 231, "band_gap_eV": 3.1, "magnetic_order": "none"}, "notes_on_the_results": {"notes": ["Spin–orbit coupling doesn't change the gap in r²SCAN on this structure, and so is taken not to change HSE06's.", "The remaining notes are on the crystal's structure and ground state.", "Its volume ends 7% smaller than in the measured structure from which it began. The calculation leaves out thermal and zero-point expansion."]}, "run_times": {"this_property": ["HSE06 single point with band energies (54 atoms, 12 k-points, bands at 8 k-points): 43 s on 32 vCPUs (Intel Xeon).", "r²SCAN single point, 2 runs (54 atoms): 20 s (18 k-points) and 26 s (60 k-points) on 16 vCPUs.", "r²SCAN single point with band energies, 2 runs (54 atoms, 18 k-points): 17 s (bands at 95 k-points) and 34 s (bands at 38 k-points) on 16 vCPUs.", "r²SCAN+SOC single point with band energies (54 atoms, 18 k-points, with a search for the band edges over many further k-points): 27 s on 16 vCPUs (AMD EPYC).", "Together these used 56 vCPU-minutes.", "Of these, the runs added for a study of the band edges with spin–orbit coupling (methods run: r²SCAN, r²SCAN+SOC) used 33 vCPU-minutes.", "A calculation may also rest on runs that weren't added for it."]}}